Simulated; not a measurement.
{"formula": "PoCl3F", "space_group": "C2/m", "property": "spin–orbit splittings at the band edges", "method": {"name": "r²SCAN with spin–orbit coupling", "program": "dft", "known_error": "In our tests on 11 semiconductors with no atom heavier than tellurium, r²SCAN's split-off energies were typically 5% under the measured ones (in Carrier and Wei, arXiv:cond-mat/0403409), while its gaps are usually too narrow, and its spin splittings have had only one test against measurement (Sakano et al., arXiv:1205.3005)."}, "notes": ["The bands, and so the gap, were made self-consistent with spin–orbit coupling, with no atom moved.", "The crystal has an inversion, which with time reversal keeps every level twofold, so no band's spins are split.", "Coordinates of k are in the reciprocal axes of the conventional cell.", "The remaining notes are on the crystal's structure and ground state.", "Nearly all the compounds of Po from which the hull is built are copies of like elements' compounds, so a missing competing phase is likelier than usual.", "Without spin–orbit coupling, the gap in r²SCAN+rVV10 of a compound of Pb, Bi or Po can be far wider than the real one, as it is in PbTe and Bi₂Te₃.", "With spin–orbit coupling a gap in r²SCAN+rVV10 is usually too narrow, so it needn't be nearer the real one than the gap without."], "structure": {"cell": {"a": 9.766, "b": 8.22, "c": 7.436, "beta": 115.52}, "sites": [["Po", "4i", 0.1687, 0, 0.4324], ["Cl", "4i", 0.2151, 0, 0.1376], ["Cl", "8j", 0.0821, 0.3075, 0.329], ["F", "4i", 0.078, 0, 0.6906]], "relaxed_in": "r²SCAN+rVV10", "starting_structure": "a guess, made by putting other elements into another crystal's structure, with its cell estimated from like compounds, by learned potentials and a fit to DFT's volumes"}, "values": {"r²SCAN_gap_without_the_coupling_eV": 3.19, "r²SCAN_gap_with_the_coupling_eV": 2.51, "valence_top_at": "near k = (0.17, 0, −0.39)", "conduction_bottom_at": "zone-boundary point k = (0, 0, 0.5)", "valence_spin_splitting_meV": 0, "valence_spin_splitting_coefficient_α_eV_Å": 0, "conduction_spin_splitting_meV": 0, "conduction_spin_splitting_coefficient_α_eV_Å": 0}, "ground_state": {"method": "r²SCAN+rVV10", "program": "dft", "energy_above_hull_meV_per_atom": 71, "magnetic_order": "none"}, "notes_on_the_results": {"notes": ["Without the coupling, neither edge is a threefold level that lies clear of the other bands, so no split-off energy is given."]}, "run_times": {"this_property": ["r²SCAN single point, 2 runs (10 atoms): 17 s (36 k-points) and 44 s (144 k-points) on 4 vCPUs (Intel Xeon).", "r²SCAN single point with band energies (10 atoms, 36 k-points, bands at 91 k-points): 18 s on 16 vCPUs (Intel Xeon).", "r²SCAN single point with band energies (10 atoms, 36 k-points, bands at 28 k-points): 17 s on 4 vCPUs (Intel Xeon).", "r²SCAN+SOC single point with band energies (10 atoms, 36 k-points, with a search for the band edges over many further k-points): 3.4 min on 16 vCPUs (Intel Xeon).", "Together these used 64 vCPU-minutes."]}}